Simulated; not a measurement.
{"formula": "PtCu8Au2", "space_group": "Immm", "property": "Bader charges", "method": {"name": "r²SCAN, with Bader's analysis of the density", "program": "our DFT code", "known_error": "In our tests on over 100 crystals, our DFT code's and VASP's mean charges of an element differed by 0.01 e in the median, and by about 0.3 e at most, in perchlorates, where our DFT code's match a calculation with all the electrons."}, "notes": ["A Bader charge is not an oxidation state: in a salt it's usually smaller, and in an alloy it also counts how the atoms share the space.", "Our own script averages the atoms' charges, and gives any maximum of the density on a bond between two like atoms of a non-metal or metalloid to those atoms.", "Electrons between the atoms, as in an electride, count as an atom's unless the density has a maximum there.", "The values leave out spin–orbit coupling."], "structure": {"cell": {"a": 3.65, "b": 7.75, "c": 10.548}, "sites": [["Pt", "2a", 0, 0, 0], ["Cu", "4h", 0, 0.2678, 0.5], ["Cu", "4j", 0.5, 0, 0.1749], ["Cu", "8l", 0, 0.2447, 0.1686], ["Au", "4i", 0, 0, 0.3575]], "relaxed_in": "r²SCAN", "starting_structure": "a calculated one from the Alexandria database"}, "values": {"mean_charges_e": {"Pt": -0.74, "Cu": 0.2, "Au": -0.45}, "mean_basin_volumes_Å3": {"Pt": 17.6, "Cu": 11.4, "Au": 20.2}}, "ground_state": {"method": "r²SCAN", "program": "our DFT code", "energy_above_hull_meV_per_atom": 82, "magnetic_order": "none"}, "run_times": {"this_property": ["Our DFT code, r²SCAN single point with Bader charges (11 atoms, 675 k-points): 72 s on 4 vCPUs (Intel Xeon)."]}}